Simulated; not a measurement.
{"material": "amorphous Y₇₉Al₂₁ oxynitride with 7% N", "nominal_atomic_percent": {"Al": 8.57, "N": 4.14, "O": 55.03, "Y": 32.25}, "how_its_cells_were_made": "The learned potential PET-MAD-S 1.6 cooled 6 melts of about 98 atoms (starting temperature 3600 to 4100 K) at 78 to 91 K/ps, with its pressure corrected to DFT's, to 45% of their starting temperature, and then to 300 K in a few ps. VASP, in r²SCAN+rVV10 without spin, then relaxed each glass's atoms and volume at 0 K. Springs kept the hot anions from pairing. So fast a quench leaves more disorder than a real glass has, and the composition may really crystallise or unmix.", "cell": "Number 3 of 6. One cell's values scatter about the glass's.", "atoms_in_the_cell": {"Al": 8, "N": 4, "O": 54, "Y": 32}, "structure": {"method": "A learned potential's quench, last relaxed in r²SCAN+rVV10 by our DFT code.", "cubic_cell_side_angstrom": 11.07, "positions_angstrom": {"Al": [[1.77, 4.72, 9.63], [4.47, 2.47, 7.54], [8.8, 10.32, 3.39], [4.53, 5.26, 8.72], [8.79, 7.82, 10.61], [8.07, 1.93, 10.42], [5.57, 1.99, 2.77], [4.68, 7.84, 2.49]], "N": [[5.91, 7.35, 3.79], [9.46, 0.85, 2.97], [6.61, 8.94, 6.92], [5.94, 1.42, 6.73]], "O": [[2.11, 0.14, 4.39], [0.71, 0.36, 10.23], [3.07, 8.14, 3.22], [6.8, 2.67, 3.88], [5.17, 6.92, 8.63], [2.84, 8.67, 10.05], [8.52, 8.48, 9.0], [8.84, 3.07, 6.54], [3.91, 5.2, 4.39], [3.36, 0.98, 0.54], [9.19, 6.33, 0.48], [6.57, 1.84, 9.53], [7.16, 7.92, 0.35], [3.23, 2.55, 6.27], [10.52, 3.42, 1.0], [4.61, 6.54, 1.27], [5.19, 4.09, 7.61], [1.26, 9.31, 1.66], [2.53, 4.14, 0.09], [9.13, 2.66, 9.2], [8.82, 0.09, 7.66], [0.65, 3.38, 9.43], [3.16, 10.8, 7.55], [7.9, 5.35, 9.23], [6.43, 1.44, 1.32], [9.85, 6.45, 3.66], [2.52, 8.02, 6.93], [9.78, 9.03, 2.68], [0.57, 6.07, 9.66], [1.43, 6.4, 5.1], [4.72, 3.39, 2.09], [1.58, 3.73, 3.39], [0.09, 9.19, 7.89], [7.47, 5.18, 2.48], [1.3, 6.36, 1.76], [8.58, 0.29, 10.88], [4.74, 9.29, 1.45], [8.23, 10.36, 5.03], [5.3, 10.01, 9.73], [5.17, 4.66, 10.25], [0.18, 1.07, 6.12], [10.22, 8.84, 10.96], [3.76, 1.99, 9.09], [1.09, 0.97, 2.01], [2.81, 5.26, 8.35], [7.31, 9.67, 2.68], [11.02, 9.05, 5.2], [0.25, 4.47, 6.69], [4.2, 9.46, 5.47], [9.54, 6.94, 6.8], [7.29, 5.31, 6.08], [4.82, 0.57, 3.46], [7.91, 3.44, 0.28], [9.88, 3.53, 3.91]], "Y": [[2.91, 10.66, 2.36], [4.35, 8.91, 7.64], [10.94, 4.9, 2.52], [1.31, 2.26, 0.27], [3.18, 4.96, 2.1], [2.96, 10.98, 9.72], [10.71, 2.53, 7.6], [7.9, 1.47, 5.46], [9.84, 4.55, 10.25], [3.99, 0.65, 5.47], [4.84, 2.56, 10.92], [0.58, 7.95, 3.47], [7.29, 3.56, 8.0], [8.14, 7.38, 2.55], [1.11, 7.78, 0.06], [8.48, 2.8, 2.34], [4.8, 7.99, 10.64], [6.74, 10.95, 8.22], [6.88, 5.38, 0.33], [7.36, 6.97, 7.7], [6.58, 10.41, 0.81], [0.34, 1.67, 3.94], [10.64, 10.66, 1.3], [3.48, 7.29, 5.08], [9.47, 5.09, 5.52], [1.36, 10.21, 6.32], [6.2, 9.36, 4.75], [9.29, 9.15, 6.56], [2.17, 4.28, 5.44], [10.04, 10.35, 9.31], [0.71, 6.89, 7.34], [6.11, 5.03, 4.22]]}}, "density": {"method": "The volume that VASP's r²SCAN+rVV10 gave after the learned potential's quench.", "known_error": "It was 4% from the measured density (root mean square) in 45 oxide glasses and dense films.", "g_per_cm3": 4.87}, "thermal_conductivity": {"method": "Calculated by the harmonic theory of Allen and Feldman, in r²SCAN+rVV10 without spin, by our plane-wave PAW DFT code. That relaxed the cell's atoms again at its volume, to 0.003 eV/Å, and found its force constants by perturbation theory, at 500 eV and Γ. They were interpolated to 4×4×4 wavevectors, with the long-ranged forces of the Born charges. A mode's diffusivity sums its couplings to the others by the heat flux, and we gave that sum's delta function a Gaussian's standard deviation of 1.1 meV, which is four spacings of the lower half of the modes. The modes have Bose–Einstein statistics, and the structure is frozen at every temperature. Anharmonicity, the long free paths of sound waves, any electrons' heat and a film's interfaces are left out.", "known_error": "It usually reads low, and it failed its check on films. For about 55 bulk oxide glasses at room temperature, it gave a median 0.8 of the measured value, and 0.65 to 1.1 for eight in ten. About a quarter of those were measured as diffusivities, which we multiplied by our own heat capacities. For 19 oxide and nitride films the median was 0.8 too, but that range was 0.5 to 1.6, and it predicted the changes between one laboratory's films no better than assuming none. In–Zn and In–Ga–Zn oxides read 0.45 to 0.75, and no oxide of Hf or Zr could be checked. Other temperatures are nearly unchecked, and the cold values can be much lower still, as Si₃N₄'s was at 100 K.", "at_300_k_w_per_m_k": 0.897, "along_x_y_and_z_at_300_k_w_per_m_k": [0.895, 0.895, 0.9], "by_temperature_w_per_m_k": {"100 K": 0.479, "150 K": 0.652, "200 K": 0.768, "250 K": 0.845, "300 K": 0.897, "400 K": 0.96, "500 K": 0.994, "600 K": 1.01}}, "dielectric_response": {"method": "Perturbation theory in r²SCAN+rVV10 by our DFT code, on a shifted 2×2×2 mesh, with the ions' part from the harmonic modes at Γ. One soft mode can dominate that part in a cell.", "known_error": "These weren't themselves checked against measurements. In 356 oxide cells both constants were a median 2% above those of a method in VASP, whose static constant erred by about 25% against measured oxides. That one was 1.6 to 1.8 times too high for five of nine films with much La or Zr, and only 0.4 to 0.6 of the four highest measured constants, those of Nb₂O₅, SrTa₂O₆, LaLuO₃ and a bismuth borate.", "electronic_dielectric_constant": 3.95, "static_dielectric_constant": 17.1, "mean_born_charges_e": {"Al": 2.63, "N": -2.77, "O": -2.35, "Y": 3.65}}, "run_times": ["r²SCAN+rVV10 relaxation, perturbation theory with a field and Allen–Feldman sums in our DFT code (98 atoms): 480 s on 16 vCPUs (AMD EPYC)."]}